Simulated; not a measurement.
{"reaction": "Ru(acnac)3 → Ru(acnac)2 + acnac", "what": "Loss of acnac from tris(4-methylamino-3-penten-2-onato)ruthenium as a radical, in the gas", "ligands": {"acnac": "4-methylamino-3-penten-2-onato"}, "about": "Each species is calculated as one uncharged molecule in vacuum, in its lowest form found, whatever its form in a real solid, liquid or vapour. Molecules are chosen to fill series, and some have never been made.", "series": ["Loss of acnac from M(acnac)3 as a radical, in the gas", "Loss of X from RuX3 as a radical, in the gas"], "method": {"program": "The DFT code, in Gaussian basis sets, with all electrons and scalar relativity (X2C).", "structures": "Shapes, conformers and spins were searched with the learned potential OrbMol-v2. The lowest few of each spin were then relaxed in PBE0-D3(BJ), which also gave the harmonic vibrations. That used x2c-TZVPPall on C and H, and the energies' basis on other atoms.", "energies": "Single points on those structures, each with a search for lower electronic states, in x2c-TZVPPall (quadruple zeta from K on) with added diffuse functions, and with no counterpoise correction. Open shells are unrestricted, and so is a singlet where that lowers it. Each species has the spin that is lowest in ωB97M-V, which is the main method. ωB97M(2) is a double hybrid. Its second-order term can fail badly for a partly filled d shell, above all in the first row.", "thermal_terms": "An ideal gas at 1 bar, of rigid rotors with PBE0-D3(BJ)'s unscaled harmonic vibrations. The entropy of modes under about 100 cm⁻¹ is damped by Grimme's formula. Only one conformer counts, so entropies and free energies of floppy molecules are rough. All the methods share these terms, and the spin–orbit shift.", "charges_and_bond_orders": "Intrinsic charges and spin populations come from the DFT code's own form of intrinsic atomic orbitals, and bond orders are Wiberg–Mayer indices in similar orbitals.", "spin_orbit_coupling": "Its shift is that of self-consistent two-component PBE0, in a triple-zeta basis with spin–orbit core potentials on heavy atoms. A light degenerate radical has its first-order lowering instead, and a free F, Cl or Br atom has its hydride's shift plus that lowering (an atom's from the DFT code's built-in PBE atom)."}, "check_against_measurements": "This reaction counts as unchecked, as the check had too few cases like it. On 30 measured transition metals' bond enthalpies (nearly all to F, Cl or methyl, and none of them to Zr or Hf), ωB97M-V is off by a mean of 18 kJ/mol (4.8%), and passes the marks that were set beforehand.", "check_of_the_search": "Of 139 random reactions that were searched again, with 2.5 times the effort and other random starts, 0 of 263 species and 2 of 32 saddles came out over 4 kJ/mol lower. The largest fall in a barrier was 41 kJ/mol (13%). The reaction enthalpies moved by a mean of 0.1 kJ/mol (0.04%). That leaves out 1 whose repeat hadn't ended.", "products_less_reactants": {"enthalpy_at_298_K_kJ_per_mol": {"ωB97M-V": 320.9, "PBE0-D3(BJ)": 305.8, "r²SCAN-D4": 334.1, "ωB97M(2)": 354.0}, "agreement": "The 4 values agree on its sign. They span 48 kJ/mol, or 15% of ωB97M-V's.", "its_parts_kJ_per_mol": {"ωB97M-V electronic energy": 333.3, "spin–orbit shift": -0.6, "PBE0-D3(BJ) zero-point energy": -14.4, "heating to 298 K": 2.6}, "PBE0-D3(BJ)_entropy_at_298_K_J_per_mol_K": 233, "ωB97M-V_Gibbs_energy_at_1_bar_kJ_per_mol": {"298 K": 251, "500 K": 204, "700 K": 157}, "D3(BJ)_dispersion's_part_of_PBE0's_value_kJ_per_mol": 43.5}, "the_broken_bond_in_PBE0-D3(BJ)": {"ligand": "acnac", "binds": "by 2 of its 2 possible donor atoms", "distances_Å": {"Ru–N": 2.08, "Ru–O": 2.011}, "sum_of_those_bonds'_orders": 0.88, "ligand's_intrinsic_charge_e": -0.41, "ligand's_Bader_charge_e": -0.54, "electronic_energy_to_part_the_unrelaxed_fragments_kJ_per_mol": 504, "their_relaxation_afterwards_kJ_per_mol": {"the rest": -126, "the ligand": -60}}, "ceilings_on_the_rate": {"method": "A rough ceiling, as no path was searched: the equilibrium constant, times the rate at which the two products would rejoin if every collision of hard spheres 5 Å across did so, and at most kT/h. A barrier to rejoining, a change of spin or the need to line up makes the real rate lower, perhaps by powers of ten. It's the forward rate alone, in the high-pressure limit, so a small molecule at a reactor's pressure can be far slower, and a surface far faster. The rates aren't checked against measurements, and an error of 10 kJ/mol changes one 8-fold at 300 °C. The methods share their entropies, whose error can be tenfold too, and isn't in the spread.", "200 °C": {"log10_of_the_rate_per_s": {"ωB97M-V": -13.6, "PBE0-D3(BJ)": -11.9, "r²SCAN-D4": -15.0, "ωB97M(2)": -17.2}, "spread_across_methods_in_powers_of_ten": 5.3, "in_ωB97M-V": {"set_by": "the products' parting", "ΔH_kJ_per_mol": 319, "log10_of_the_prefactor_of_exp(−ΔH/RT)_per_s": 21.7}}, "300 °C": {"log10_of_the_rate_per_s": {"ωB97M-V": -7.4, "PBE0-D3(BJ)": -6.0, "r²SCAN-D4": -8.6, "ωB97M(2)": -10.4}, "spread_across_methods_in_powers_of_ten": 4.4, "in_ωB97M-V": {"set_by": "the products' parting", "ΔH_kJ_per_mol": 318, "log10_of_the_prefactor_of_exp(−ΔH/RT)_per_s": 21.6}}, "400 °C": {"log10_of_the_rate_per_s": {"ωB97M-V": -3.1, "PBE0-D3(BJ)": -1.9, "r²SCAN-D4": -4.1, "ωB97M(2)": -5.7}, "spread_across_methods_in_powers_of_ten": 3.7, "in_ωB97M-V": {"set_by": "the products' parting", "ΔH_kJ_per_mol": 317, "log10_of_the_prefactor_of_exp(−ΔH/RT)_per_s": 21.5}}}, "species": [{"species": "Ru(acnac)3", "name": "tris(4-methylamino-3-penten-2-onato)ruthenium", "formula": "C18H30N3O3Ru", "spin": "doublet", "⟨S²⟩_in_ωB97M-V": 0.755, "spins_tried": ["doublet", "quartet", "sextet"], "starts_relaxed": {"by the learned potential": 46, "by DFT, until clearly higher": 5}, "in_PBE0-D3(BJ)": {"bonds_to_the_centre": [{"ligand": "acnac", "count": 1, "binds": "by 2 of its 2 possible donor atoms", "distances_Å": {"Ru–N": 2.08, "Ru–O": 2.011}, "sum_of_those_bonds'_orders": 0.88, "ligand's_intrinsic_charge_e": -0.41}, {"ligand": "acnac", "count": 1, "binds": "by 2 of its 2 possible donor atoms", "distances_Å": {"Ru–N": 2.037, "Ru–O": 2.017}, "sum_of_those_bonds'_orders": 0.95, "ligand's_intrinsic_charge_e": -0.36}, {"ligand": "acnac", "count": 1, "binds": "by 2 of its 2 possible donor atoms", "distances_Å": {"Ru–N": 2.026, "Ru–O": 1.997}, "sum_of_those_bonds'_orders": 1.01, "ligand's_intrinsic_charge_e": -0.36}], "angles_degrees": {"N–Ru–N": [90, 93, 177], "N–Ru–O": [86, 87, 88, 91, 93, 174], "O–Ru–O": [85, 92, 175]}, "centre's_charge_e": {"intrinsic": 1.13, "Bader": 1.56}, "centre's_intrinsic_spin_population": 0.82, "dipole_moment_D": 2.59, "highest_filled_level_eV": -4.87, "orbital_gap_eV": 3.1, "zero_point_energy_kJ_per_mol": 1217.0, "entropy_at_298_K_J_per_mol_K": 771, "strongest_harmonic_infrared_bands_[cm⁻¹,km/mol]": [[1458, 218], [1525, 171], [1567, 454], [1579, 519], [1639, 322]], "atoms_Å": "Ru 0.000 0.000 0.000; C 0.467 -0.218 4.382; C -0.082 -0.285 2.980; N 0.546 0.269 1.989; C 1.757 1.026 2.206; C -1.328 -0.966 2.843; C -2.105 -1.088 1.713; C -3.440 -1.766 1.803; O -1.822 -0.658 0.539; H -0.123 -0.842 5.049; H 0.440 0.804 4.769; H 1.503 -0.556 4.417; H 2.623 0.452 1.867; H 1.905 1.314 3.247; H 1.724 1.933 1.601; H -1.731 -1.399 3.747; H -4.221 -1.075 1.479; H -3.458 -2.615 1.117; H -3.663 -2.111 2.810; C -0.311 -1.434 -4.114; C 0.022 -1.308 -2.652; N -0.548 -0.381 -1.924; C -1.632 0.398 -2.485; C 0.938 -2.256 -2.144; C 1.215 -2.513 -0.810; C 2.072 -3.692 -0.450; O 0.790 -1.846 0.187; H -0.298 -0.464 -4.613; H -1.306 -1.863 -4.254; H 0.404 -2.090 -4.607; H -1.266 1.342 -2.899; H -2.340 0.624 -1.690; H -2.172 -0.135 -3.268; H 1.378 -2.929 -2.865; H 1.515 -4.352 0.218; H 2.949 -3.344 0.099; H 2.394 -4.254 -1.324; C -0.670 4.196 -0.994; C -0.067 2.824 -0.868; N -0.623 1.926 -0.095; C -1.744 2.298 0.745; C 1.118 2.589 -1.605; C 1.991 1.526 -1.444; C 3.300 1.514 -2.173; O 1.805 0.525 -0.675; H -0.527 4.773 -0.077; H -0.198 4.743 -1.807; H -1.744 4.145 -1.181; H -1.711 3.344 1.053; H -1.740 1.676 1.637; H -2.693 2.119 0.229; H 1.438 3.381 -2.268; H 4.118 1.474 -1.451; H 3.428 2.386 -2.811; H 3.363 0.607 -2.778"}}, {"species": "Ru(acnac)2", "name": "bis(4-methylamino-3-penten-2-onato)ruthenium", "formula": "C12H20N2O2Ru", "spin": "triplet", "⟨S²⟩_in_ωB97M-V": 2.008, "spins_tried": ["singlet", "triplet", "quintet"], "electronic_energies_of_other_low_spins_over_this_one_kJ_per_mol": {"singlet": {"ωB97M-V": 33.7, "PBE0-D3(BJ)": 34.1, "r²SCAN-D4": 27.2, "ωB97M(2)": 19.3}}, "starts_relaxed": {"by the learned potential": 74, "by DFT, until clearly higher": 5}, "in_PBE0-D3(BJ)": {"bonds_to_the_centre": [{"ligand": "acnac", "count": 2, "binds": "by 2 of its 2 possible donor atoms", "distances_Å": {"Ru–N": 2.065, "Ru–O": 2.003}, "sum_of_those_bonds'_orders": 0.95, "ligand's_intrinsic_charge_e": -0.46}], "angles_degrees": {"N–Ru–N": [180], "N–Ru–O": [89, 91], "O–Ru–O": [180]}, "centre's_charge_e": {"intrinsic": 0.91, "Bader": 1.18}, "centre's_intrinsic_spin_population": 1.93, "dipole_moment_D": 0.0, "highest_filled_level_eV": -5.15, "orbital_gap_eV": 3.43, "zero_point_energy_kJ_per_mol": 811.5, "entropy_at_298_K_J_per_mol_K": 599, "strongest_harmonic_infrared_bands_[cm⁻¹,km/mol]": [[1460, 200], [1513, 157], [1577, 668], [1628, 326], [3024, 146]], "atoms_Å": "Ru 0.000 0.000 0.000; C -2.942 -1.335 3.007; C -2.067 -1.263 1.786; N -1.259 -0.238 1.620; C -1.280 0.775 2.664; C -2.192 -2.345 0.886; C -1.514 -2.527 -0.298; C -1.773 -3.744 -1.134; O -0.641 -1.727 -0.787; H -3.611 -0.473 3.065; H -3.547 -2.238 2.995; H -2.345 -1.332 3.922; H -2.274 1.220 2.770; H -0.577 1.560 2.411; H -0.997 0.355 3.634; H -2.899 -3.115 1.160; H -2.518 -4.399 -0.688; H -2.113 -3.440 -2.127; H -0.842 -4.300 -1.268; C 2.944 1.333 -3.006; C 2.069 1.262 -1.786; N 1.259 0.238 -1.620; C 1.278 -0.774 -2.665; C 2.195 2.343 -0.885; C 1.517 2.525 0.299; C 1.778 3.741 1.136; O 0.642 1.727 0.787; H 3.550 2.236 -2.993; H 2.347 1.331 -3.921; H 3.612 0.471 -3.064; H 0.574 -1.558 -2.414; H 2.272 -1.220 -2.771; H 0.997 -0.353 -3.635; H 2.903 3.112 -1.157; H 0.849 4.299 1.270; H 2.525 4.395 0.691; H 2.117 3.435 2.129"}}, {"species": "acnac", "name": "the neutral radical of the 4-methylamino-3-penten-2-onato ligand", "formula": "C6H10NO", "smiles": "C[N]C(C)=CC(C)=O", "spin": "doublet", "⟨S²⟩_in_ωB97M-V": 0.788}], "run_times": ["search over shapes, conformers and spins, with the learned potential OrbMol-v2, 3 runs (18 to 55 atoms): 53 to 897 s each on 4 vCPUs (AMD EPYC, Intel Xeon).", "PBE0-D3(BJ) relaxations and vibrations, in the DFT code (55 atoms): 3,985 s on 32 vCPUs (AMD EPYC).", "single points in four functionals, with PBE0's charges and bond orders, in the DFT code (55 atoms): 1,040 s on 32 vCPUs (AMD EPYC).", "PBE0-D3(BJ) relaxations and vibrations, in the DFT code (37 atoms): 3,916 s on 16 vCPUs (AMD EPYC).", "single points in four functionals, with PBE0's charges and bond orders, in the DFT code, 2 runs (37 atoms): 916 to 1,366 s each on 16 vCPUs (AMD EPYC).", "PBE0-D3(BJ) relaxations and vibrations, in the DFT code (18 atoms): 93 s on 8 vCPUs (AMD EPYC).", "single points in four functionals, with PBE0's charges and bond orders, in the DFT code (18 atoms): 47 s on 8 vCPUs (AMD EPYC).", "PBE0 single points without and with spin–orbit coupling, in the DFT code, 2 runs (37 to 55 atoms): 336 to 943 s each on 16 vCPUs (AMD EPYC).", "PBE0 single points without and with spin–orbit coupling, in the DFT code (18 atoms): 147 s on 4 vCPUs (AMD EPYC).", "PBE0-D3(BJ) single points of the two unrelaxed fragments, in the DFT code (37 atoms): 64 s on 16 vCPUs (AMD EPYC)."]}